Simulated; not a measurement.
{"formula": "Sr2Au3Sn6", "space_group": "P-62m", "property": "electric field gradients and quadrupole couplings", "method": {"name": "r²SCAN", "program": "dft", "known_error": "These runs use's own PAW data, which differ from the ground state's."}, "notes": ["The gradients are for atoms at rest. Vzz is the tensor's principal value of largest size. A coupling is the size of eQVzz/h, for the isotope's tabulated quadrupole moment Q (Stone, IAEA, INDC(NDS)-0833, 2021). A site's number counts its element's sites in the structure's order.", "Spin–orbit coupling is left out, which can move the gradients at and beside Au and Sn. In our tests it moved some heavy elements' by next to nothing, and Bi's in Bi₂Se₃ by over half.", "The remaining notes are on the crystal's structure and ground state.", "r²SCAN puts grey tin, the reference for Sn, about 0.1 eV per atom too far below white tin, the metal (against the real difference in Mehl et al., arXiv:2010.07168). So a metal's formation energy can be about 0.1 eV too high for each Sn atom, as our fit to measured intermetallics also finds, with a wide scatter. That changes its energy above the hull only where elemental Sn is a competing phase."], "caution": "Some of these results are doubtful; see the notes after them.", "values": {"sites": {"Sr": {"Vzz_1e21_V_per_m2": -0.19, "asymmetry": 0.0, "isotope": "87Sr", "quadrupole_coupling_size_MHz": 1.41, "highest_NQR_line_MHz": 0.235}, "Au": {"Vzz_1e21_V_per_m2": -6.19, "asymmetry": 0.62, "Vzz_axis": "at right angles to c (towards a neighbouring Sn)", "isotope": "197Au", "quadrupole_coupling_size_MHz": 81.9, "highest_NQR_line_MHz": 43.5}, "Sn1": {"Vzz_1e21_V_per_m2": 3.5, "asymmetry": 0.73}, "Sn2": {"Vzz_1e21_V_per_m2": 8.97, "asymmetry": 0.64}}}, "structure": {"cell": {"a": 8.435, "c": 4.829}, "sites": [["Sr", "2c", "1/3", "2/3", 0], ["Au", "3g", 0.3593, 0, 0.5], ["Sn", "3f", 0.2059, 0, 0], ["Sn", "3g", 0.6777, 0, 0.5]], "relaxed_in": "r²SCAN", "starting_structure": "a calculated one from the Alexandria database"}, "ground_state": {"method": "r²SCAN", "program": "dft", "energy_above_hull_meV_per_atom": 77, "magnetic_order": "none"}, "notes_on_the_results": {"notes": ["At Au, a coarser mesh of k-points changes the gradient by 5%.", "By Löwdin's projections in the DFT code, Au's d orbitals hold 9.62 electrons, and dxy + dx²−y² − (dxz + dyz)/2 − dz² is −0.01, with z along the axis of Vzz. These counts move charge from anions to cations, so they compare only between sites with like neighbours, and to about 0.03 electron. A positive imbalance makes Vzz more positive, but uneven p orbitals, which aren't counted, often outweigh it.", "The gradient at Au is less sure than the known error says. Those of linear gold(I) were 11 to 38% too small, and those of square-planar gold(III) up to 1.9 mm/s off, most of all where the measured one is near zero.", "At Sr, Sn1 and Sn2, a coarser mesh of k-points may change the gradient by up to a quarter, or by 0.04 × 10²¹ V/m² where it is small."]}, "run_times": {"this_property": ["r²SCAN single point with electric field gradients (11 atoms, 832 k-points): 2.1 min on 4 vCPUs (Intel Xeon).", "r²SCAN single point with electric field gradients on a coarser k-mesh as a check (11 atoms, 360 k-points): 40 s on 4 vCPUs (Intel Xeon).", "r²SCAN single point (11 atoms, 360 k-points): 48 s on 4 vCPUs (AMD EPYC).", "Together these used 14 vCPU-minutes."]}}